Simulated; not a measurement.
{"formula": "Cs2TlNbS4", "space_group": "C2/m", "property": "relaxed structure and formation energy", "method": {"name": "r²SCAN+rVV10", "program": "our DFT code"}, "notes": ["The values with spin–orbit coupling rest on a further run, with no atom moved. All the others leave it out. In our tests on six compounds, our DFT code and VASP differed by 0.01 eV per atom on average in the coupling's effect on the formation energy.", "The hull is built from a list of measured and predicted phases of these elements, in the same method. Most of those were relaxed by a learned potential and then loosely by DFT, which in a few left the potential's cell as it was.", "In our tests the cohesive energies of 22 transition metals missed by 0.4 eV per atom on average, and a compound carries its elements' errors in proportion.", "Without spin–orbit coupling, which lowers free atoms of Tl, Pb, Bi and Po, the cohesive energy is too high.", "A label such as Cs1 counts that element's sites, in the structure's order.", "The formation energy is relative to bcc Cs, hcp Tl, bcc Nb and orthorhombic S₈.", "The gap in r²SCAN+rVV10 is typically 20 to 30% too narrow, by our tests."], "caution": "Some of these results are doubtful; see the notes after them.", "values": {"formation_energy_eV_per_atom": -1.275, "energy_above_hull_meV_per_atom": 0, "cohesive_energy_eV_per_atom": 4.15, "band_gap_eV": 2.56, "gap_is_direct": false, "least_direct_gap_eV": 2.65, "density_g_per_cm3": 4.29, "volume_Å3_per_atom": 33.42, "magnetic_order": "none", "formation_energy_with_spin_orbit_eV_per_atom": -1.257, "band_gap_with_spin_orbit_eV": 2.52, "least_direct_gap_with_spin_orbit_eV": 2.62, "dimensions_of_bonding": 3, "is_polar": false, "nearest_neighbours_Å": {"Nb–S": 2.26, "Tl–S": 2.99, "Cs–S": 3.37}, "neighbours": {"Cs1": "8 S at 3.63 to 3.78 Å", "Cs2": "8 S (2 at 3.37 to 3.41 and 6 at 3.86 to 4.01 Å, the nearest two 79° apart), 1 Cs at 3.91 Å and 2 Tl at 3.93 Å", "Tl": "6 S (2 at 2.99, 2 at 3.25 and 2 at 3.27 Å)", "Nb": "4 S (1 at 2.26, 2 at 2.27 and 1 at 2.30 Å) [NbS₄ tetrahedron]", "S1": "1 Nb at 2.30 Å, 2 Tl at 2.99 Å and 3 Cs (1 at 3.37 and 2 at 3.72 Å)", "S2": "1 Nb at 2.26 Å and 5 Cs (1 at 3.41, 2 at 3.68 and 2 at 3.78 Å)", "S3": "1 Nb at 2.27 Å, 2 Tl at 3.25 and 3.27 Å and 4 Cs at 3.63 to 4.01 Å"}, "shortest_distances_of_other_pairs_Å": {"Tl–Nb": 3.86}, "lowest_mixture_of_other_formulas": [{"formula": "Cs3NbS4", "space_group": "Pnma", "share_of_atoms": 0.667, "formation_energy_eV_per_atom": -1.522, "structure_is_from": "Alexandria"}, {"formula": "Tl3NbS4", "space_group": "I-43m", "share_of_atoms": 0.333, "formation_energy_eV_per_atom": -0.772, "structure_is_from": "the Materials Project"}], "energy_above_that_mixture_meV_per_atom": -3}, "structure": {"cell": {"a": 9.974, "b": 10.912, "c": 9.968, "beta": 99.66}, "sites": [["Cs", "4g", 0, 0.224, 0], ["Cs", "4i", 0.3455, 0, 0.3507], ["Tl", "4h", 0, 0.1875, 0.5], ["Nb", "4i", 0.2305, 0, 0.775], ["S", "4i", 0.0028, 0, 0.2824], ["S", "4i", 0.2894, 0, 0.0038], ["S", "8j", 0.1949, 0.329, 0.3199]], "relaxed_in": "r²SCAN+rVV10", "before_relaxation": {"source": "a guess, made by putting other elements into another crystal's structure, and relaxing or resizing it with learned potentials", "space_group": "P-1", "cell": {"a": 7.396, "b": 7.635, "c": 9.972, "alpha": 95.79, "beta": 96.18, "gamma": 97.31}, "sites": [["Cs", "2i", 0.1718, 0.1286, 0.1508], ["Cs", "2i", 0.2676, 0.7213, 0.5002], ["Tl", "2i", 0.296, 0.6712, 0.9836], ["Nb", "2i", 0.2802, 0.2618, 0.7272], ["S", "2i", 0.0342, 0.3451, 0.8237], ["S", "2i", 0.2178, 0.213, 0.4987], ["S", "2i", 0.3692, 0.0197, 0.8155], ["S", "2i", 0.4861, 0.5059, 0.214]]}}, "notes_on_the_results": {"notes": ["DFT reaches this structure both by itself and after a learned potential has taken the relaxation's first steps. No distortion of lower symmetry was looked for, except any that an order of spins or orbitals brings, so the crystal may be unstable against one.", "The crystal's relaxation began in space group P-1 with 16 atoms in the primitive cell, and ended within 0.03 Å of the higher symmetry of space group C2/m.", "Through its 6 S, Tl shares edges with 3 Tl and 2 Nb, and corners with 2 Nb. Through its 4 S, Nb shares edges with 2 Tl, and corners with 2 Tl. That count leaves out Cs.", "Another structure of this formula, one built by analogy with a form of Cs₂LiNbS₄, in space group P-1, is level with the crystal, and has nearly the same volume.", "No moments survive from a start with parallel spins.", "The band gap is indirect, from the zone-boundary point k = (0.5, 0.5, 0) to the zone-boundary point k = (0, 1, 0.5). The least direct gap lies at a point near k = (0, 0.67, 0). Here k is in the reciprocal axes of the conventional cell."], "on_the_method": {"known_error": "On compounds with a large volume per atom in our tests, it missed measured formation enthalpies by 0.06 eV per atom and volumes by 1.7% on average. Its competing phases and elements may have used any of our builds. Put on one zero, their energies agreed within 0.13 meV per atom in nine of ten, but about one magnetic run in fifty ended in another state."}}, "run_times": {"relaxation_and_ground_state": ["The learned potential PET-MAD, first guess at the structure, which DFT may not use (16 atoms): 18 s on 4 vCPUs (AMD EPYC).", "Our DFT code, r²SCAN+rVV10 single point, 2 runs (16 atoms, 18 k-points, spin-polarised): 6 to 9 s each on 16 vCPUs (AMD EPYC).", "Our DFT code, r²SCAN+rVV10 single point (16 atoms, 12 k-points): 12 s on 4 vCPUs (Intel Xeon).", "Our DFT code, r²SCAN+rVV10 relaxation, 4 runs (16 atoms): from 12 s (12 k-points, 6 steps) to 27 s (75 k-points, 2 steps) on 16 vCPUs (Intel Xeon), summing to 69 s.", "Our DFT code, r²SCAN+rVV10 single point with band energies, 3 runs (16 atoms, 18 k-points): from 4 s (bands at 15 k-points) to 31 s (bands at 96 k-points) on 16 vCPUs, summing to 60 s.", "Our DFT code, r²SCAN+rVV10+SOC single point with band energies (16 atoms, 12 k-points, bands at 12 k-points): 33 s on 16 vCPUs (Intel Xeon).", "Together these used 49 vCPU-minutes."]}}